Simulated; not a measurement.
{"formula": "LiY2MnS5", "space_group": "Cmc2_1", "property": "band gap", "method": {"name": "HSE06, without phonons or spin–orbit coupling", "program": "dft", "known_error": "In our tests on 44 magnetic insulators of 3d metals, HSE06 missed the measured gap, mostly an edge of absorption, by 0.7 eV on average, and was usually too wide."}, "notes": ["Whether the gap is direct is judged in the zone of the magnetic cell, which is twice as large as the crystal's primitive cell and folds its bands.", "The remaining notes are on the crystal's structure and ground state.", "r²SCAN can choose the wrong magnetic order, or give one to a crystal that really has none."], "structure": {"cell": {"a": 3.771, "b": 17.736, "c": 10.449}, "sites": [["Li", "4a", 0, 0.2249, 0], ["Y", "4a", 0, 0.1044, 0.307], ["Y", "4a", 0, 0.1154, 0.6906], ["Mn", "4a", 0, 0.4095, 0.4906], ["S", "4a", 0, 0.0285, 0.0682], ["S", "4a", 0, 0.308, 0.3411], ["S", "4a", 0, 0.3216, 0.6588], ["S", "4a", 0, 0.3579, 0.9999], ["S", "4a", 0, 0.4824, 0.3048]], "relaxed_in": "r²SCAN", "starting_structure": "a calculated one from the Alexandria database"}, "values": {"band_gap_eV": 1.21, "gap_type": "direct", "least_direct_gap_eV": 1.21}, "ground_state": {"method": "r²SCAN", "program": "dft", "energy_above_hull_meV_per_atom": 38, "band_gap_eV": 0.77, "magnetic_order": "antiferromagnetic"}, "run_times": {"this_property": ["HSE06 single point with band energies, 2 runs (36 atoms, 12 k-points, bands at 7 k-points, spin-polarised): 64 s to 4.8 min each on 32 vCPUs.", "PBEsol+U single point, 2 runs (36 atoms, 4 k-points, spin-polarised): 9 to 10 s each on 4 vCPUs (AMD EPYC).", "PBEsol+U search for the lowest filling of the orbitals (36 atoms, 4 k-points, spin-polarised, light settings): 7 s on 4 vCPUs (AMD EPYC).", "Together these used 3.2 vCPU-hours."]}}